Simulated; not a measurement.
{"formula": "La3Pd3In2Sn", "space_group": "Amm2", "property": "optical response and colour of a metal", "method": {"name": "r²SCAN", "program": "dft", "known_error": "In our tests on 21 metals, its reflectance near 633 nm missed the measured one by 4 percentage points in the median, but by 19 to 28 in copper, TiN and AuAl₂, and in an earlier test by 38 in VN."}, "notes": ["The spectrum is that of independent particles, without local fields or spin–orbit coupling. The free electrons' damping isn't calculated, but taken as 0.1 eV. The transitions between bands are smeared by 0.1 eV, and their lifetimes, which would smooth peaks and dips, are left out.", "A reflectance is a flat surface's at normal incidence, and the colour is that of its mirror reflection in daylight. They and ε are means over polarisations. The film is free-standing and has that mean ε, and the sunlight is AM1.5G. The sphere is far smaller than the wavelength, and a value for a range is a mean over photon energy. The dip is the lowest clear local minimum from 390 to 750 nm, and its place is only rough.", "r²SCAN misplaces the f levels of La, so the transitions from or to them are unreliable.", "The lowest plasmon is taken as the first energy at which ε₁ rises through zero with an ε₂ under 2, or under 5 if that zero is sharp. The strongest peak of energy loss can lie far higher. Over 8 eV ε₁ often grazes zero, so the plasmon can be many eV wide, and another zero could have counted. Its energy hasn't been tested against measurement."], "values": {"unscreened_plasma_energy_of_free_electrons_eV": 3.07, "least_unscreened_plasma_energy_over_polarisations_eV": 2.6, "polarisation_of_plasmon_and_onset": "along a", "lowest_plasmon_eV": 12.04, "interband_onset_eV": null, "reflectance_percent": {"450 nm": 47, "550 nm": 52, "633 nm": 51, "650 nm": 51}, "permittivity_at_633_nm": {"ε1": 1.7, "ε2": 19}, "dip_in_reflectance": {"wavelength_nm": 400, "reflectance_percent": 43}, "interband_ε2": {"0.5 eV": 39, "0.75 eV": 29, "1 eV": 27, "1.25 eV": 30, "1.5 eV": 30, "2 eV": 19, "3 eV": 11, "5 eV": 7.9}, "colour_CIELAB": {"L*": 77, "a*": -2, "b*": 5, "C*": 5}, "sunlight_absorbed_by_an_opaque_piece_percent": 45, "daylight_through_a_10_nm_film_percent": 25, "width_of_hyperbolic_range_eV": 0.0, "absorption_of_a_small_sphere_in_water_um2_per_um3": {"400 to 700 nm": 17, "700 to 1350 nm": 5.0}, "mean_interband_ε2_from_800_to_2500_nm": 30}, "structure": {"cell": {"a": 4.27, "b": 13.241, "c": 7.668}, "sites": [["La", "2a", 0, 0, 0], ["La", "4d", 0, 0.2071, 0.3738], ["Pd", "2a", 0, 0, 0.5779], ["Pd", "4e", 0.5, 0.1663, 0.0826], ["In", "4e", 0.5, 0.1211, 0.7052], ["Sn", "2b", 0.5, 0, 0.3402]], "relaxed_in": "r²SCAN", "starting_structure": "a guess, made by putting other elements into another crystal's structure, and relaxing or resizing it with learned potentials"}, "ground_state": {"method": "r²SCAN", "program": "dft", "energy_above_hull_meV_per_atom": 0, "magnetic_order": "none"}, "notes_on_the_results": {"notes": ["The free electrons' plasma energy is 3.07 eV (3.7 along a, 2.7 along b and 2.6 along c). The plasmon is given for light polarised along a, where the crystal conducts best. That polarisation's ε₁ first rises through zero at 0.73 eV, but with an ε₂ of 20 that is too damped to count as a plasmon. The lowest zero that is sharp, or has little loss, is the plasmon at 12.04 eV.", "For light polarised along a, the ε₂ of the transitions between bands is already over 1 at 0.3 eV, the lowest energy that is looked at, so no onset is given. A clear window, in which it stays under 1 just above the plasmon, is looked for only where the plasmon lies under 5 eV.", "At 633 nm, by axis, ε is −0.84 + 15i along a, 5.1 + 18i along b and 0.93 + 23i along c. Depending on the polarisation, it reflects 50% along a, 48% along b and 55% along c, a contrast of 7 points.", "The absorption of a small sphere of it in water has no strong, clear peak between 0.5 and 5 eV, but rises to 66 μm² per μm³ by 5 eV. The sphere's plasmon needs ε₁ near −3.5 and a small ε₂.", "From 1.77 eV to 3.66 eV, ε₁ is negative for one polarisation and positive for another, and that is the widest of several such stretches. But to count as hyperbolic it has to be larger in size than ε₂ in both, and no such range is 0.05 eV wide. Within that stretch it comes nearest at 2.55 eV, where ε is 4.3 + 12i along a, −2.8 + 14i along b and −4.6 + 12i along c."]}, "run_times": {"this_property": ["r²SCAN single point with independent-particle optics (9 atoms, 300 k-points, 150-point k-mesh for the optics, 177 bands, k·p interpolation between the k-points): 3.5 min on 4 vCPUs (AMD EPYC)."]}}